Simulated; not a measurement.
{"formula": "Ba6Pt2HI3", "space_group": "C2/m", "property": "relaxed structure and formation energy", "method": {"name": "r²SCAN+rVV10", "program": "our DFT code"}, "notes": ["A learned potential took the relaxation's first steps, and DFT finished it. No distortion of lower symmetry was looked for, except any that an order of spins or orbitals brings, so the crystal may be unstable against one.", "The values with spin–orbit coupling rest on a further run, with no atom moved. All the others leave it out. In our tests on six compounds, our DFT code and VASP differed by 0.01 eV per atom on average in the coupling's effect on the formation energy.", "The hull is built from a list of measured and predicted phases of these elements, in the same method. Most of those were relaxed by a learned potential and then loosely by DFT, which in a few left the potential's cell as it was.", "In our tests the cohesive energies of 22 transition metals missed by 0.4 eV per atom on average, and a compound carries its elements' errors in proportion.", "The states at the Fermi level are averaged over about 0.1 eV.", "A label such as Ba1 counts that element's sites, in the structure's order.", "The formation energy is relative to bcc Ba, fcc Pt, H₂ molecules and solid I₂.", "Our list of phases has no other structure of this formula, so none was compared."], "structure": {"cell": {"a": 7.728, "b": 13.372, "c": 8.96, "beta": 106.68}, "sites": [["Ba", "4i", 0.2652, 0, 0.7992], ["Ba", "8j", 0.232, 0.1656, 0.1992], ["Pt", "4g", 0, 0.3335, 0], ["H", "2a", 0, 0, 0], ["I", "2d", 0, 0.5, 0.5], ["I", "4h", 0, 0.1685, 0.5]], "relaxed_in": "r²SCAN+rVV10", "before_relaxation": {"source": "a calculated one from the Alexandria database", "space_group": "C2/m", "cell": {"a": 7.886, "b": 13.652, "c": 9.111, "beta": 106.78}, "sites": [["Ba", "4i", 0.2667, 0, 0.8004], ["Ba", "8j", 0.2324, 0.1662, 0.1985], ["Pt", "4g", 0, 0.3335, 0], ["H", "2a", 0, 0, 0], ["I", "2d", 0, 0.5, 0.5], ["I", "4h", 0, 0.1678, 0.5]]}}, "values": {"formation_energy_eV_per_atom": -1.214, "energy_above_hull_meV_per_atom": 28, "cohesive_energy_eV_per_atom": 3.9, "band_gap_eV": 0.0, "states_at_fermi_level_per_eV_per_atom": 0.71, "unenhanced_sommerfeld_coefficient_mJ_per_K2_per_mol_of_atoms": 1.68, "density_g_per_cm3": 5.97, "volume_Å3_per_atom": 36.96, "magnetic_order": "none", "formation_energy_with_spin_orbit_eV_per_atom": -1.189, "band_gap_with_spin_orbit_eV": 0.0, "states_at_fermi_level_with_spin_orbit_per_eV_per_atom": 0.6, "dimensions_of_bonding": 3, "is_polar": false, "nearest_neighbours_Å": {"Ba–H": 3.08, "Ba–Pt": 3.1, "Ba–I": 3.64}, "neighbours": {"Ba1": "1 H at 3.09 Å, 2 Pt at 3.10 Å (Pt–Ba–Pt 92°) and 3 I (1 at 3.64 and 2 at 3.65 Å) [BaHI₃, all to one side, with angles of 76, 96 and 169°]", "Ba2": "1 H at 3.08 Å, 2 Pt at 3.10 Å (Pt–Ba–Pt 92°) and 3 I at 3.64 Å [BaHI₃, all to one side, with angles of 75, 76, 96 and 169°]", "Pt": "6 Ba at 3.10 Å [octahedron]", "H": "6 Ba (4 at 3.08 and 2 at 3.09 Å) [HBa₆ octahedron]", "I1": "6 Ba at 3.64 Å [IBa₆ octahedron, angles 75 to 105°]", "I2": "6 Ba (4 at 3.64 and 2 at 3.65 Å) [IBa₆ octahedron, angles 75 to 105°]"}, "lowest_mixture_of_other_formulas": [{"formula": "Ba2PtI", "space_group": "R-3m", "share_of_atoms": 0.417, "formation_energy_eV_per_atom": -1.31, "structure_is_from": "OQMD"}, {"formula": "BaHI", "space_group": "P4/nmm", "share_of_atoms": 0.25, "formation_energy_eV_per_atom": -1.47, "structure_is_from": "the Materials Project"}, {"formula": "Ba3Pt", "space_group": "R-3", "share_of_atoms": 0.167, "formation_energy_eV_per_atom": -0.534, "structure_is_from": "our own calculations"}, {"formula": "Ba4PtI3", "space_group": "P2/c", "share_of_atoms": 0.167, "formation_energy_eV_per_atom": -1.439, "structure_is_from": "Alexandria"}], "energy_above_that_mixture_meV_per_atom": 28}, "notes_on_the_results": {"notes": ["Through its 1 H and 3 I, each Ba shares edges with 5 Ba, and corners with 10 Ba (Ba–H/I–Ba 76 to 180°). That count leaves out Pt.", "No lower state came from starting with parallel or opposed spins."], "on_the_method": {"known_error": "On compounds with a large volume per atom in our tests, it missed measured formation enthalpies by 0.06 eV per atom and volumes by 1.7% on average. Its competing phases and elements may have used any of our builds. Put on one zero, their energies agreed within 0.13 meV per atom in nine of ten, but about one magnetic run in fifty ended in another state."}}, "run_times": {"relaxation_and_ground_state": ["The learned potential PET-MAD, first guess at the structure, which DFT may not use (12 atoms): 10 s on 4 vCPUs (AMD EPYC).", "Our DFT code, r²SCAN+rVV10 single point (12 atoms, 3×3×3 k-mesh, spin-polarised): 42 s on 4 vCPUs (Intel Xeon).", "Our DFT code, r²SCAN+rVV10 single point, 9 runs (light settings): from 12 s (12 atoms, 96 k-points) to 47 s (12 atoms, 84 k-points, spin-polarised) on 16 vCPUs (Intel Xeon), summing to 4.3 min.", "Our DFT code, r²SCAN+rVV10 relaxation, 2 runs (12 atoms): 18 s (192 k-points, 2 steps) and 21 s (100 k-points, 6 steps) on 16 vCPUs (Intel Xeon).", "Our DFT code, r²SCAN+rVV10 single point with band energies (12 atoms, 100 k-points, bands at 167 k-points): 21 s on 16 vCPUs (Intel Xeon).", "Our DFT code, r²SCAN+rVV10 single point with density of states (12 atoms, 48 k-points, 384-point k-mesh for the density of states): 16 s on 16 vCPUs (Intel Xeon).", "Our DFT code, r²SCAN+rVV10+SOC single point with density of states (12 atoms, 48 k-points, 384-point k-mesh for the density of states): 68 s on 16 vCPUs (Intel Xeon).", "Together these used 1.8 vCPU-hours."]}}